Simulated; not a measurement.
{"formula": "BeCl2", "space_group": "Ibam", "property": "point defect", "of": {"defect": "S on Cl's site"}, "method": {"name": "HSE06 supercell at one k-point, with the atoms held where r²SCAN+rVV10 left them after a search in PBEsol, and corrected for its size", "program": "VASP 6.6.1, with our DFT code for the band gap and the permittivities, and pydefect 0.10.1 for the correction"}, "notes": ["Charges from +1 to −1 were calculated, in a supercell of 48 atoms whose images lie 10.4 Å apart. There, at one mean-value k-point, away from Γ, VASP relaxed ten defect structures with PBEsol, and then, with r²SCAN+rVV10, the best at each charge that the defect held. A relaxation stops, often at its first step in the second functional, once it is predicted to gain under 4 meV more in the first or 8 meV in the second, and that gain is counted. One that runs out of steps may have up to 50 meV left. The size correction (after Kumagai and Oba) uses a static permittivity of 3.0 to 4.8 by axis.", "Only the nearest neighbours are listed, so longer bonds may be left out.", "The remaining notes are on the crystal's structure and ground state.", "A real form can lie above another if it is made at high pressure or temperature. DFT can also misrank two forms, as r²SCAN puts rutile above anatase, and hcp Co above bcc.", "The gap of a halide in r²SCAN+rVV10 is typically 25 to 35% too narrow, by our tests."], "caution": "Some of these results are doubtful; see the notes after them.", "values": {"host_band_gap_eV": 7.85, "stable_charges": [1, 0, -1], "transition_levels": [{"charges": "+1/0", "above_valence_band_eV": 1.53, "below_conduction_band_eV": 6.32}, {"charges": "0/-1", "above_valence_band_eV": 3.57, "below_conduction_band_eV": 4.28}]}, "structure": {"cell": {"a": 5.155, "b": 9.693, "c": 5.204}, "sites": [["Be", "4a", 0, 0, 0.25], ["Cl", "8j", 0.2129, 0.1135, 0]], "relaxed_in": "r²SCAN+rVV10", "starting_structure": "a measured one from the Crystallography Open Database"}, "ground_state": {"method": "r²SCAN+rVV10", "program": "our DFT code", "energy_above_hull_meV_per_atom": 16, "magnetic_order": "none"}, "notes_on_the_results": {"notes": ["VASP then ran HSE06 on three of the defect's structures and on the perfect cell, with the atoms held. Those are the states that were stable in r²SCAN or might become so, and the hybrid hasn't tested any other charge. The valence-band top is the perfect cell's highest level, moved by r²SCAN's step from its k-point to the true top, and the gap of 7.9 eV is HSE06's by our DFT code.", "As the Fermi level rises through the gap, the defect's charge goes from +1 to 0, then −1. (+1/0) lies 1.53 eV above the valence-band top and 6.32 eV below the conduction-band bottom. (0/−1) lies 3.57 eV above the valence-band top and 4.28 eV below the conduction-band bottom.", "Counting from the valence-band top, the study from r²SCAN+rVV10's energies, in the same gap, has (+1/0) at 1.37 eV; (0/−1) at 3.56 eV.", "At a charge of −1, it has 2 Be at 1.96 Å, where Cl had 2 Be at 2.03 Å. At a charge of 0, with one unpaired electron and 84% of the atoms' spin on one S, it has 2 Be at 2.08 Å, where Cl had 2 Be at 2.03 Å. At a charge of +1, it has 1 Cl at 2.10 Å and 2 Be at 2.19 Å, where Cl had 2 Be at 2.03 Å, and lies 0.6 Å off the site, and one Cl atom has moved 1.0 Å towards the defect's site.", "HSE06 often makes so wide a gap too narrow, by a few tenths of an eV or, in the widest, by over 2 eV, so levels may lie further from one edge or both than is given, and one just inside the true gap may be missed.", "The remaining notes are on the crystal's structure and ground state.", "The crystal lies 16 meV per atom above another structure of this formula, a measured one (COD 1526854) in space group I4_1/acd."], "on_the_method": {"known_error": "Only two deep acceptors' levels were checked, which were 0.06 and 0.13 eV deeper than measured."}}, "run_times": {"this_property": ["Our DFT code, r²SCAN single point, 2 runs (6 atoms): 5 s (75 k-points) and 6 s (300 k-points) on 4 vCPUs (AMD EPYC).", "Our DFT code, r²SCAN single point with band energies, 2 runs (6 atoms, 75 k-points): 5 s (bands at 11 k-points) and 6 s (bands at 96 k-points) on 4 vCPUs (AMD EPYC).", "Our DFT code, HSE06 single point with band energies (6 atoms, 48 k-points, bands at 2 k-points): 14 s on 16 vCPUs (Intel Xeon).", "Our DFT code, r²SCAN single point with band energies (6 atoms, 128 k-points, bands at 4 k-points): 6 s on 4 vCPUs (Intel Xeon).", "Our DFT code, r²SCAN DFPT Γ-point phonons, permittivity and Born charges with their ground state (6 atoms, 75 k-points, further k-points of its own for the field's response): 11 s on 4 vCPUs (AMD EPYC).", "pydefect, finite-size charge corrections, 11 runs: 2 to 3 s each on 4 vCPUs, summing to 23 s.", "Its runs, timed or not, include those on the perfect crystal, and the semilocal search for the defect's structures."]}}